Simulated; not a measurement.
{"material": "Hf0.5Zr0.5O2 with La on 12.5% of the cation sites and compensating vacancies on 3.12% of the O sites, as a (111) film at +2% biaxial strain", "series": ["Hf0.5Zr0.5O2 with 2n La on cation sites and n anion vacancies, in a cell of 32 formula units, as a (111) film at +2% strain: the number n changes", "Hf0.5Zr0.5O2 with 4 X on cation sites and 2 anion vacancies, in a cell of 32 formula units, as a (111) film at +2% strain: the element X changes", "Hf0.5Zr0.5O2 with 4 La on cation sites and 2 anion vacancies, in a cell of 32 formula units, as a (111) film: the strain changes", "Fluorite oxides with 4 La on cation sites and 2 anion vacancies, in a cell of 32 formula units, as a (111) film at +2% strain: the host changes"], "method": "Plane-wave PAW DFT in our DFT code, with static nuclei, in a neutral periodic cell of 32 formula units, Hf14Zr14La4O62. Structures were searched with the learned potential PET-MAD, which also proposed the steps, and relaxed on r²SCAN+rVV10's forces at the k-point (¼, ¼, ¼). Values in r²SCAN, PBEsol and LDA are each relaxed again in that functional, on its own lattice, and HSE06's are single points on the r²SCAN+rVV10 structures. Energies, gaps and charges are taken on four k-points that include Γ, after a search for lower electronic states, which also tries spin in the main method, and in the others if the gap is narrow. A gap is between the last filled and the first empty level there, a defect's included. The smooth cutoff is centred at 570 eV, or 510 eV in HSE06. The film is a bulk cell with no surfaces, whose plane is held at this strain from the same composition's stress-free polar phase (positive is tensile). It can stretch and shear out of that plane. The polar phase's long axis is a, its polar and spacer layers alternate along b, and its polar axis is c. Space groups are those of the pure oxides. The starting state was tested for a plateau by relaxing its atoms further, towards 0.001 eV/Å, and then its cell if they moved, and any fall of over 0.5 meV per formula unit was kept. The reversed states and any minimum on a route weren't tested so. The cations are in one fixed quasi-random arrangement. Coordinations are Hoppe's effective ones, with their weighted bond lengths. The dopants' and vacancies' sites aren't searched again in the reversed state, so it can differ in energy. Uniform reversal is a climbing elastic band on which the rows of anions along c are held in step, as is the ions' net shift along a and b. The atoms are otherwise free. A barrier is its top over the starting state. That top wasn't tested for a second unstable direction, so a lower way may lie beside it. The polarisation is half the charge that a reversal moves along c, by Berry phases. Those phases, and the images' and the reversed state's energies, are at (¼, ¼, ¼). The steepest slope is the field along c at which the band's own path would run downhill throughout. Nothing is relaxed in a field, so it only estimates the intrinsic coercive field. Real films switch by nuclei and moving walls, at lower fields. The free path holds no atoms, and its barrier depends on the cell's size. It was searched with PET-MAD, on which its way between the saddles rests. The other methods have only the saddle that is highest in the main one.", "known_errors": ["The checks against measurements give mean differences, for r²SCAN+rVV10 unless another method is named. Our marks were set beforehand. A value's is in brackets, and changes between compositions or stresses have to be within 50% of their size, with 80% going the right way.", "The polarisation by the tetragonal route, against spontaneous ones inferred from Y-doped HfO2 films: 12% off on 3 values (mark 20%). This met our marks.", "That polarisation, against √3 times the remanent one of (111) HfO2 films with Ce, Y or Zr: 2.1 times as large on 5 values (mark 20%); the changes are 46% off; 2 of 2 go the right way. This missed our marks. A remanent value counts only the part of a film that is polar and switches.", "The steepest slope of a uniform reversal's energy against its polarisation, on the route where it's least, against the coercive fields along c of (111) HfO2 films with Ce, Y or Zr: 7.7 times as large on 5 values (mark 50%). This missed our marks. Films switch by nuclei and moving walls.", "Barriers have no measured values. Other dopants weren't checked, nor the effects of vacancies or strain.", "VASP's r²SCAN+rVV10 differs by 4% on 22 barriers (of 74 meV per formula unit on average).", "In undoped crystals, on 24 barriers (of 106 meV per formula unit on average), the differences from the RPA are 5% for r²SCAN+rVV10, 7% for r²SCAN, 5% for PBEsol, 9% for LDA and 12% for HSE06.", "The free path is searched twice, the second time harder, and the lower sound one is kept. ", "Our DFT code warns that the Berry phases' mesh is coarse, but 2×2×4 k-points changed 15 polarisations by 0.3% at most.", "Another quasi-random arrangement of the dopants changed 48 uniform barriers by 11% on average, and 37 meV per formula unit at most."], "doubts": ["Some of these results are doubtful; see the notes after them."], "starting_state": {"r²SCAN+rVV10": {"a_b_c_A": [5.314, 5.162, 5.199], "angles_deg": [91.3, 91.6, 91.4], "volume_per_cation_site_A3": 35.62, "by_element": {"La": {"coordination": 7.2, "bond_A": 2.448, "bader_charge_e": 2.15}, "Hf": {"coordination": 6.5, "bond_A": 2.141, "bader_charge_e": 2.73}, "Zr": {"coordination": 6.1, "bond_A": 2.136, "bader_charge_e": 2.67}, "O": {"coordination": 3.2, "bond_A": 2.153, "bader_charge_e": -1.36}}, "mean_anion_shifts_from_fluorite_A": {"tetragonal_along_a": 0.318, "polar_along_c": 0.212, "antipolar_along_c": 0.218}, "mean_stress_in_the_plane_GPa": 5.6}, "gap_eV": {"r²SCAN+rVV10": 4.28, "HSE06": 5.4}}, "uniform_reversal": {"by the tetragonal structure": {"motion": "The threefold oxygens go back through their fluorite sites, and the same layers end polar.", "no_band_to_a_reversed_state": "In r²SCAN+rVV10 the reversed state relaxed to a structure nearer to the tetragonal phase. It ended 0.38 Å rms from the pure tetragonal phase, with 4 atoms over 0.7 Å from its sites, and 20% of the way to the antipolar phase."}, "with the layers changing roles": {"motion": "The spacer layers turn polar as the polar ones turn into spacers. Halfway is the Pbcn structure, or the tetragonal one where the antipolar shift vanishes.", "no_band_to_a_reversed_state": "In r²SCAN+rVV10 the reversed state distorted past our own limits for counting it as that phase, or changed its variant. It ended 0.41 Å rms from the pure polar phase, with 7 atoms over 0.7 Å from its sites, and 45% of the way to the monoclinic phase."}, "across the cation planes": {"motion": "The threefold oxygens go on through a plane of cations, by the Pbcm structure. That moves charge the opposite way to the other two routes.", "barrier_meV_per_formula_unit": {"r²SCAN+rVV10": 182.2, "HSE06": 202.0}, "polarisation_uC_per_cm2": {"r²SCAN+rVV10": 78.0}, "steepest_slope_as_a_field_there_and_back_MV_per_cm": {"r²SCAN+rVV10": [15.7, 28.6]}, "reversed_state's_energy_meV_per_formula_unit": {"r²SCAN+rVV10": 36.1}, "r²SCAN+rVV10": {"polarisation_normal_to_the_film_uC_per_cm2": 44.1, "anions'_mean_travel_against_the_cations_A": 0.895, "effective_charge_of_an_anion_over_that_travel_e": -2.0, "images": {"charge_switched_uC_per_cm2": [0.0, 6.4, 13.3, 22.4, 33.9, 47.4, 62.8, 79.2, 95.0, 107.5, 118.8, 129.3, 138.7, 142.3, 141.7, 144.1, 149.0, 156.1], "energy_meV_per_formula_unit": [0.0, 10.6, 32.9, 64.1, 102.8, 142.6, 174.3, 182.1, 175.9, 156.4, 122.8, 96.3, 82.8, 82.8, 84.2, 89.0, 53.3, 36.1], "largest_force_left_eV_per_A": 0.04}}, "top": {"r²SCAN+rVV10": {"a_b_c_A": [5.347, 5.149, 5.147], "angles_deg": [92.0, 91.8, 91.2], "volume_per_cation_site_A3": 35.37, "by_element": {"La": {"coordination": 7.3, "bond_A": 2.453, "bader_charge_e": 2.15}, "Hf": {"coordination": 5.8, "bond_A": 2.109, "bader_charge_e": 2.7}, "Zr": {"coordination": 5.9, "bond_A": 2.138, "bader_charge_e": 2.66}, "O": {"coordination": 2.9, "bond_A": 2.134, "bader_charge_e": -1.35}}, "mean_anion_shifts_from_fluorite_A": {"tetragonal_along_a": 0.361, "polar_along_c": 0.66, "antipolar_along_c": 0.649}, "mean_stress_in_the_plane_GPa": 5.7}, "gap_eV": {"r²SCAN+rVV10": 3.62, "HSE06": 4.71}}}}, "lowest_free_path_found": {"search": "PET-MAD relaxed 2 paths, towards 1 reversed state. The one that was kept, by its r²SCAN+rVV10 top, began as the route across the cation planes, taken by single rows of oxygen. It has 10 high summits in PET-MAD, of which r²SCAN+rVV10 refined 1.", "barrier_meV_per_formula_unit": {"r²SCAN+rVV10": 68.9, "HSE06": 69.2}, "r²SCAN+rVV10": {"barrier_eV_per_cell": 2.2, "barrier_over_the_lowest_uniform_one": 0.38, "rows_of_oxygen_at_the_top": {"under a fifth of the way": 0, "on their way": 5, "over four fifths of the way": 3}}, "top": {"r²SCAN+rVV10": {"a_b_c_A": [5.331, 5.15, 5.203], "angles_deg": [91.4, 91.3, 91.4], "volume_per_cation_site_A3": 35.68, "by_element": {"La": {"coordination": 6.9, "bond_A": 2.428, "bader_charge_e": 2.15}, "Hf": {"coordination": 6.2, "bond_A": 2.125, "bader_charge_e": 2.71}, "Zr": {"coordination": 6.4, "bond_A": 2.145, "bader_charge_e": 2.67}, "O": {"coordination": 3.1, "bond_A": 2.151, "bader_charge_e": -1.35}}, "mean_anion_shifts_from_fluorite_A": {"tetragonal_along_a": 0.227, "polar_along_c": 0.881, "antipolar_along_c": 0.851}, "mean_stress_in_the_plane_GPa": 4.8}, "gap_eV": {"r²SCAN+rVV10": 4.01, "HSE06": 5.12}}}, "changes": {"from": "Hf0.5Zr0.5O2 with La on 12.5% of the cation sites and compensating vacancies on 3.12% of the O sites, as a (111) film at 0% biaxial strain", "the barrier to uniform reversal across the cation planes, in meV per formula unit": {"r²SCAN+rVV10": 4.0, "HSE06": 4.8, "methods_agree_on_the_sign": "yes among these, but the polar phase isn't kept in r²SCAN, and there is no value in PBEsol and LDA", "note": "The other case's record lists a doubt on this."}, "the barrier on the lowest free path found, in meV per formula unit": {"methods_agree_on_the_sign": "yes among these, but the polar phase isn't kept in r²SCAN, and there is no value in PBEsol and LDA", "note": "In the other case the free path's top may not be its true saddle. Its record lists a further doubt on this."}, "the polarisation that reverses across the cation planes, in μC/cm²": {"r²SCAN+rVV10": 5.4, "note": "The other case's record lists a doubt on this."}}, "r²SCAN+rVV10_structure_at_the_top_across_the_cation_planes": {"cell_A": [[10.69, -0.133, -0.235], [-0.096, 10.294, -0.235], [-0.096, -0.133, 10.292]], "fractional_positions": {"La": "0.9946 0.9982 0.9778; 0.2482 0.4934 0.2141; 0.5002 0.4935 0.4580; 0.4953 0.7504 0.7268", "Hf": "0.0116 0.0106 0.4811; 0.9847 0.2351 0.7142; 0.0242 0.5123 0.4601; 0.9877 0.7345 0.2169; 0.2559 0.2215 0.4628; 0.2561 0.7369 0.4847; 0.4973 0.2451 0.2013; 0.4746 0.2459 0.7386; 0.5167 0.5167 0.9854; 0.4890 0.7455 0.2178; 0.7454 0.9925 0.7231; 0.7633 0.2385 0.9825; 0.7822 0.2632 0.4631; 0.7634 0.7246 0.9646", "Zr": "0.9816 0.2457 0.2303; 0.0109 0.5144 0.9763; 0.9826 0.7216 0.7320; 0.2375 0.0112 0.2031; 0.2099 0.9879 0.7393; 0.2541 0.2372 0.9638; 0.2333 0.5120 0.7257; 0.2723 0.7507 0.9712; 0.5210 0.0182 0.9444; 0.5095 0.0016 0.4677; 0.7368 0.0156 0.2356; 0.7376 0.5127 0.2331; 0.7343 0.5043 0.7009; 0.7662 0.7358 0.4812", "O": "0.1335 0.1766 0.1094; 0.1161 0.1376 0.3491; 0.1264 0.1474 0.6015; 0.1140 0.1544 0.8428; 0.0435 0.4302 0.2499; 0.1982 0.4119 0.4772; 0.0564 0.4147 0.7187; 0.1763 0.4161 0.9791; 0.1181 0.6518 0.0951; 0.1201 0.6628 0.3523; 0.1163 0.6445 0.5984; 0.1254 0.6408 0.8485; 0.0643 0.9142 0.2021; 0.1800 0.9168 0.5135; 0.0347 0.9161 0.7288; 0.2014 0.9352 0.9570; 0.3757 0.1148 0.0994; 0.3493 0.0660 0.3601; 0.4185 0.1663 0.5708; 0.3675 0.1049 0.8434; 0.3659 0.3157 0.3239; 0.3131 0.3373 0.7641; 0.4224 0.3411 0.0212; 0.3851 0.6204 0.0870; 0.3743 0.6501 0.3410; 0.3515 0.6040 0.5934; 0.3752 0.5912 0.8510; 0.3165 0.8409 0.1830; 0.4203 0.8472 0.5160; 0.2886 0.8206 0.7614; 0.4547 0.8428 0.9755; 0.6232 0.1324 0.0883; 0.6179 0.1693 0.3561; 0.6246 0.1771 0.8392; 0.5545 0.4370 0.2100; 0.7077 0.4368 0.4459; 0.5584 0.4031 0.6721; 0.6761 0.4070 0.9842; 0.6266 0.6594 0.0964; 0.6311 0.6659 0.3428; 0.6384 0.6418 0.5952; 0.6323 0.6145 0.8513; 0.5602 0.9262 0.2726; 0.6877 0.9279 0.5133; 0.5547 0.9804 0.7157; 0.6963 0.9183 0.9307; 0.8581 0.1166 0.1131; 0.8723 0.1027 0.3567; 0.8737 0.0969 0.5990; 0.8594 0.1313 0.8418; 0.8020 0.3286 0.2518; 0.9579 0.3256 0.4673; 0.8045 0.3249 0.6695; 0.9285 0.3404 0.0149; 0.8657 0.6003 0.1028; 0.8785 0.6154 0.3504; 0.8798 0.5976 0.5944; 0.8693 0.5805 0.8434; 0.8158 0.8472 0.2161; 0.9309 0.8389 0.4871; 0.8005 0.8109 0.7341; 0.9419 0.7862 0.9664"}}, "notes_on_the_results": {"doubts": ["The cell that is listed as the polar phase is strongly distorted, and lies 28% of the way to the tetragonal phase. The other energies count from it.", "In r²SCAN, the polar phase distorted past our own limits for counting it as that phase, or changed its variant. It ended 0.37 Å rms from the pure polar phase, with 7 atoms over 0.7 Å from its sites, and 27% of the way to the antipolar phase.", "In PBEsol, the reversed state of the route across the cation planes distorted past our own limits for counting it as that phase, or changed its variant. It ended 0.41 Å rms from the pure polar phase, with 9 atoms over 0.7 Å from its sites, and 44% of the way to the monoclinic phase.", "In LDA, the reversed state of the route across the cation planes distorted past our own limits for counting it as that phase, or changed its variant. It ended 0.37 Å rms from the pure polar phase, with 8 atoms over 0.7 Å from its sites, and 46% of the way to the tetragonal phase.", "On the route across the cation planes, in r²SCAN+rVV10, an atom ends on another site than its own, as when it fills a vacancy. That hop is part of the route's energies and of the charge that it moves.", "r²SCAN+rVV10 found no saddle near the free path's top, which was only relaxed across PET-MAD's path, and wasn't relaxed in other functionals.", "The free path's top lies at 2.38 eV a cell in PET-MAD and 2.20 in r²SCAN+rVV10, where an atom has moved 0.77 Å from the path. So the search is a poor guide here, and it wasn't tested that this saddle still joins the two states."]}, "run_times": ["tighter r²SCAN+rVV10 relaxations of the phases in our DFT code, 6 runs (94 atoms): 72 to 232 s each on 8 vCPUs (AMD EPYC 9755, Intel Xeon, Intel Xeon 6975P-C).", "one route's r²SCAN+rVV10 relaxations and elastic bands in our DFT code, with starts and steps from PET-MAD, 3 runs (94 atoms): 385 to 1,305 s each on 8 vCPUs (AMD EPYC 9755).", "a search for paths with PET-MAD, and its r²SCAN+rVV10 saddles in our DFT code, 2 runs (94 atoms): 1,028 to 1,754 s each on 16 vCPUs (AMD EPYC 9755).", "r²SCAN+rVV10 single points in our DFT code, with a search for lower electronic states and Bader charges (94 atoms): 1,659 s on 8 vCPUs (AMD EPYC 9755).", "the phases, bands and saddle relaxed again in r²SCAN, in our DFT code, with steps from PET-MAD (94 atoms): 567 s on 8 vCPUs (AMD EPYC 9755).", "tighter r²SCAN relaxations of the phases in our DFT code (94 atoms): 240 s on 8 vCPUs (AMD EPYC 9755).", "r²SCAN single points in our DFT code, with a search for lower electronic states (94 atoms): 362 s on 8 vCPUs (AMD EPYC 9755).", "the phases, bands and saddle relaxed again in PBEsol, in our DFT code, with steps from PET-MAD (94 atoms): 418 s on 8 vCPUs (AMD EPYC 9755).", "tighter PBEsol relaxations of the phases in our DFT code (94 atoms): 211 s on 8 vCPUs (AMD EPYC 9755).", "PBEsol single points in our DFT code, with a search for lower electronic states (94 atoms): 89 s on 8 vCPUs (AMD EPYC 9755).", "the phases, bands and saddle relaxed again in LDA, in our DFT code, with steps from PET-MAD (94 atoms): 495 s on 8 vCPUs (AMD EPYC 9755).", "tighter LDA relaxations of the phases in our DFT code (94 atoms): 200 s on 8 vCPUs (AMD EPYC 9755).", "LDA single points in our DFT code, with a search for lower electronic states (94 atoms): 122 s on 8 vCPUs (AMD EPYC 9755).", "HSE06 single points in our DFT code, with a search for lower electronic states (94 atoms): 63 s on one H100.", "r²SCAN+rVV10 single points in our DFT code, with a search for lower electronic states and Berry phases (94 atoms): 1,165 s on 8 vCPUs (AMD EPYC 9755)."]}